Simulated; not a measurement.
{"material": "amorphous SiO₂/largely crystalline HfO₂ with an oxide layer of 75% Pb and 25% Ta", "family": "dipole layers between amorphous silica and largely crystalline hafnia", "design": {"dopant": "Pb", "codopant": "Ta", "share": 25}, "added_cations_1e14_per_cm2": {"Pb": 5.44, "Ta": 1.81}, "method": "Learned potentials made this structure. NEP89 quenched the two films, and PET-MAD relaxed them, and then, with every mass set to 25 u, melted the middle of the stack at 5000 K, held it at 3200 K for 4.5 ps, cooled it to 1400 K in 9 ps and then to 100 K, and relaxed it. r²SCAN at 500 eV (PAW, Γ point, dipole correction) then relaxed it for up to 12 steps, towards 0.12 eV/Å. Atoms tagged 0 stayed where the potentials put them, and those tagged 2 moved as one body. The undoped stacks' and crystalline oxides' values were calculated beforehand in the DFT code, with the same PAW files. A threshold shift is the vacuum step of a blank, which is the same stack with a layer of HfO₂, less this stack's.", "check_against_measurements": "This method missed its check: for six elements, differences between mean shifts were 0.32 V off, where 0.25 was allowed and predicting no change gives 0.44. That supports a large change's direction, and not its size. The other quantities are unchecked. No measured shift was compared for Pb.", "limits": "There is no silicon channel, gate metal or fixed charge, and the layer was put at the interface by hand. The potentials have no explicit long-range electrostatics. PET-MAD's energies favour large dipoles more than r²SCAN's do, so it probably exaggerates differences between layers. The slab's free faces can set its gap. The melt's height is fixed by an assumed volume for each oxide, which the added thickness mostly repeats.", "note": "This is one small glass. Its step scatters from glass to glass by 0.6 to 1.2 V, depending on the layer, so only the mean of many is a prediction. A state's shares are as the DFT code divides it among the atoms, and another division would give other shares.", "zero_of_the_shifts": "The blank only adds HfO₂ to HfO₂, which should shift nothing, yet its vacuum step lies 0.26 ± 0.05 V from that of the stack with no layer, for an unknown cause. So the zero of these shifts is unsure by about that much, and those from the blank were mostly more negative than the measured ones.", "threshold_shift_of_all_cells_V": {"mean": -0.718, "standard_error": 0.073, "cells": 128, "mean_from_the_stack_with_no_layer": -0.453}, "r2SCAN": {"vacuum_step_hafnia_less_silica_eV": -1.775, "slab_gap_eV": 2.549, "highest_filled_state_shares": {"Si": 0.07, "O": 0.93, "Hf": 0.0, "Ta": 0.0, "Pb": 0.0}, "lowest_empty_state_shares": {"Si": 0.01, "O": 0.38, "Hf": 0.03, "Ta": 0.02, "Pb": 0.56}, "threshold_shift_V": 0.248, "largest_force_left_eV_per_angstrom": 0.066, "dopants": {"Pb": {"effective_coordination_number": 3.16, "oxygen_bond_angstrom": 2.329, "share_of_its_oxygens_on_Si": 0.67, "share_of_its_oxygens_on_Hf": 0.27}, "Ta": {"effective_coordination_number": 4.66, "oxygen_bond_angstrom": 1.923, "share_of_its_oxygens_on_Si": 0.18, "share_of_its_oxygens_on_Hf": 0.64}}, "Si_O_Si_bridges": 41, "oxygens_on_one_Si": 14, "O_O_bonds": 0}, "structure_from_the_learned_potentials": {"cell_angstrom": [10.5, 10.5, 30.0], "elements": "Si O O O O O O O O O Si O Si O O Si Si Si O O O O Si O O O O O Si O O Si O O O Si Si O O O O O O O O Si O Si O O Si Si Si O Si Si Si Si O O Si O O Si O O O Si O O Si O O O Hf Hf Hf O O Hf Hf O O O O Hf O O O Hf O O Hf O O O Hf O O Hf Hf Hf O Hf O O O O Hf O Hf O O O Hf Hf O O O O Hf O Hf O Hf O O O O Hf O O O O O O O Hf O O O O Hf Hf O O O Ta Pb Pb Pb O O Pb Ta O O O O Pb O O Pb", "tags": "1011111110001011000010010010010011111100010010001011111110001100110001112112111111112222111212121212212112212222211121222121221212221121112112221111111111111111111", "positions_angstrom": [[3.943, 6.024, 12.57], [1.604, 3.578, 8.818], [8.84, 1.702, 9.853], [2.116, 3.75, 11.145], [3.812, 4.459, 13.074], [8.48, 9.652, 10.024], [6.497, 0.687, 13.368], [4.123, 6.131, 10.967], [5.193, 10.38, 10.944], [5.848, 6.997, 9.181], [1.526, 3.075, 7.285], [8.261, 9.441, 5.554], [9.77, 2.412, 10.944], [1.726, 1.472, 7.22], [9.154, 8.148, 12.135], [9.185, 7.269, 13.537], [8.939, 3.014, 6.2], [4.393, 4.19, 7.227], [9.164, 0.213, 7.677], [5.529, 4.785, 6.169], [3.203, 1.418, 10.17], [5.599, 0.946, 6.383], [9.341, 0.075, 6.06], [8.396, 8.073, 14.718], [7.541, 5.536, 7.739], [2.897, 3.779, 6.622], [4.916, 2.189, 12.134], [0.413, 10.182, 5.798], [8.28, 0.438, 8.998], [0.212, 6.872, 14.003], [4.138, 5.215, 8.46], [7.196, 8.347, 6.186], [10.11, 3.942, 10.528], [4.109, 10.259, 13.35], [0.655, 1.522, 11.024], [2.146, 2.132, 11.175], [1.836, 8.512, 9.358], [0.707, 5.127, 16.428], [1.435, 9.415, 8.038], [3.192, 10.084, 6.15], [8.231, 4.339, 5.497], [9.082, 2.447, 12.428], [5.116, 2.912, 7.923], [6.744, 0.899, 8.713], [8.463, 6.999, 9.891], [7.1, 5.345, 6.179], [7.702, 2.66, 7.224], [7.386, 6.855, 8.682], [2.733, 9.457, 10.357], [7.171, 6.848, 5.499], [1.117, 4.53, 10.058], [4.262, 6.515, 9.386], [3.891, 2.869, 13.192], [5.348, 6.491, 13.267], [3.926, 10.454, 9.898], [9.3, 8.292, 10.486], [5.156, 0.552, 12.429], [1.708, 10.411, 6.781], [7.702, 8.119, 7.716], [9.097, 1.572, 5.409], [9.686, 4.735, 16.865], [2.706, 6.877, 13.147], [4.488, 10.1, 8.379], [6.295, 1.896, 7.521], [0.345, 8.437, 10.067], [2.485, 2.042, 12.839], [5.653, 8.899, 6.204], [4.717, 10.113, 6.77], [10.487, 3.394, 6.711], [1.21, 6.063, 9.988], [1.674, 7.59, 14.215], [3.103, 7.536, 8.885], [4.846, 5.949, 24.591], [1.192, 5.684, 21.025], [5.43, 6.169, 18.319], [6.284, 9.452, 23.064], [10.496, 4.19, 20.091], [8.875, 6.108, 17.017], [9.228, 3.626, 15.761], [8.118, 0.94, 20.553], [2.963, 7.833, 20.416], [4.035, 9.503, 20.676], [6.42, 2.401, 20.881], [6.506, 6.0, 21.001], [2.404, 5.951, 24.54], [1.034, 2.451, 23.059], [10.096, 9.45, 24.591], [5.17, 0.702, 22.773], [4.474, 0.512, 18.721], [5.505, 2.253, 18.812], [1.699, 0.13, 18.675], [10.419, 7.701, 22.777], [5.809, 9.462, 18.898], [5.171, 7.7, 22.778], [5.928, 2.439, 16.839], [10.42, 4.202, 22.775], [2.056, 6.147, 17.43], [2.404, 2.451, 24.533], [3.866, 5.474, 17.361], [8.95, 4.199, 24.168], [6.287, 2.45, 23.07], [7.41, 4.241, 20.51], [10.096, 5.95, 24.591], [8.051, 7.435, 20.553], [1.466, 9.416, 20.881], [5.17, 4.199, 22.777], [2.446, 0.698, 22.577], [8.948, 2.818, 20.556], [1.035, 5.952, 23.065], [2.404, 9.454, 24.538], [3.698, 4.198, 24.165], [7.655, 2.453, 24.547], [7.698, 4.196, 22.584], [4.473, 7.941, 18.726], [2.849, 4.305, 20.517], [8.016, 7.9, 16.766], [7.698, 0.706, 22.584], [1.237, 2.728, 20.905], [7.697, 7.7, 22.583], [4.845, 9.45, 24.588], [3.698, 0.699, 24.163], [9.7, 0.26, 19.661], [6.284, 5.949, 23.067], [6.152, 4.278, 18.914], [3.699, 7.699, 24.166], [7.655, 9.454, 24.538], [9.781, 8.154, 20.147], [2.448, 4.202, 22.579], [9.612, 3.875, 18.26], [8.949, 7.7, 24.167], [10.098, 2.449, 24.588], [10.419, 0.7, 22.773], [6.985, 9.466, 20.699], [8.961, 5.547, 20.379], [4.845, 2.448, 24.592], [1.686, 4.57, 18.881], [7.107, 0.981, 18.825], [2.843, 0.578, 20.222], [7.655, 5.952, 24.54], [1.686, 7.693, 18.776], [9.707, 8.972, 17.489], [2.447, 7.7, 22.582], [1.035, 9.451, 23.063], [8.95, 0.7, 24.168], [7.977, 1.17, 15.33], [6.791, 3.66, 14.236], [3.782, 2.575, 19.988], [6.329, 2.133, 15.04], [4.953, 7.83, 15.11], [8.73, 0.282, 13.357], [9.157, 1.588, 17.203], [3.875, 5.979, 20.258], [8.616, 5.762, 13.293], [6.858, 4.84, 12.324], [0.285, 9.3, 19.03], [6.224, 6.69, 16.542], [6.6, 9.362, 17.078], [7.128, 7.531, 18.803], [4.365, 2.321, 14.639], [2.535, 0.318, 14.735], [2.323, 7.284, 15.696], [1.434, 9.138, 13.939], [10.261, 4.17, 13.787]]}, "structure_after_r2SCAN": {"cell_angstrom": [10.5, 10.5, 30.0], "elements": "Si O O O O O O O O O Si O Si O O Si Si Si O O O O Si O O O O O Si O O Si O O O Si Si O O O O O O O O Si O Si O O Si Si Si O Si Si Si Si O O Si O O Si O O O Si O O Si O O O Hf Hf Hf O O Hf Hf O O O O Hf O O O Hf O O Hf O O O Hf O O Hf Hf Hf O Hf O O O O Hf O Hf O O O Hf Hf O O O O Hf O Hf O Hf O O O O Hf O O O O O O O Hf O O O O Hf Hf O O O Ta Pb Pb Pb O O Pb Ta O O O O Pb O O Pb", "tags": "1011111110001011000010010010010011111100010010001011111110001100110001112112111111112222111212121212212112212222211121222121221212221121112112221111111111111111111", "positions_angstrom": [[4.202, 5.939, 12.522], [1.604, 3.578, 8.818], [8.896, 1.679, 9.85], [2.184, 3.69, 11.16], [3.942, 4.409, 13.059], [8.498, 9.634, 9.982], [6.773, 0.69, 13.248], [4.242, 6.026, 10.926], [5.284, 10.322, 10.921], [5.848, 6.997, 9.181], [1.526, 3.075, 7.285], [8.261, 9.441, 5.554], [9.857, 2.393, 10.915], [1.726, 1.472, 7.22], [9.326, 8.184, 12.019], [9.542, 7.295, 13.368], [8.939, 3.014, 6.2], [4.393, 4.19, 7.227], [9.164, 0.213, 7.677], [5.529, 4.785, 6.169], [3.294, 1.4, 10.184], [5.599, 0.946, 6.383], [9.341, 0.075, 6.06], [8.923, 8.208, 14.557], [7.541, 5.536, 7.739], [2.897, 3.779, 6.622], [5.085, 2.138, 12.088], [0.413, 10.182, 5.798], [8.28, 0.438, 8.998], [0.584, 6.889, 13.76], [4.138, 5.215, 8.46], [7.196, 8.347, 6.186], [10.178, 3.926, 10.503], [4.412, 10.189, 13.383], [0.742, 1.495, 11.027], [2.242, 2.081, 11.21], [1.89, 8.534, 9.34], [1.559, 5.076, 16.126], [1.435, 9.415, 8.038], [3.192, 10.084, 6.15], [8.231, 4.339, 5.497], [9.216, 2.474, 12.402], [5.116, 2.912, 7.923], [6.744, 0.899, 8.713], [8.484, 6.983, 9.871], [7.1, 5.345, 6.179], [7.702, 2.66, 7.224], [7.386, 6.855, 8.682], [2.778, 9.455, 10.362], [7.171, 6.848, 5.499], [1.201, 4.504, 10.094], [4.28, 6.501, 9.381], [4.087, 2.82, 13.173], [5.68, 6.323, 13.108], [3.994, 10.435, 9.913], [9.356, 8.288, 10.389], [5.376, 0.511, 12.4], [1.708, 10.411, 6.781], [7.702, 8.119, 7.716], [9.097, 1.572, 5.409], [10.524, 4.89, 16.652], [3.091, 6.932, 13.101], [4.488, 10.1, 8.379], [6.295, 1.896, 7.521], [0.388, 8.373, 9.961], [2.668, 1.983, 12.849], [5.653, 8.899, 6.204], [4.717, 10.113, 6.77], [10.487, 3.394, 6.711], [1.328, 6.029, 10.153], [1.991, 7.711, 14.016], [3.117, 7.52, 8.891], [5.94, 6.148, 24.28], [2.279, 5.899, 20.71], [6.311, 6.353, 18.042], [7.378, 9.652, 22.753], [11.508, 4.365, 19.81], [9.943, 6.374, 16.876], [9.782, 3.887, 15.608], [9.173, 1.173, 20.219], [3.917, 7.988, 20.076], [5.033, 9.631, 20.426], [7.475, 2.622, 20.598], [7.556, 6.159, 20.716], [3.498, 6.15, 24.229], [2.128, 2.651, 22.748], [11.19, 9.65, 24.28], [6.264, 0.901, 22.462], [5.518, 0.693, 18.557], [6.464, 2.475, 18.561], [2.773, 0.261, 18.365], [11.512, 7.901, 22.465], [6.744, 9.6, 18.724], [6.265, 7.9, 22.466], [6.404, 2.676, 16.602], [11.514, 4.401, 22.464], [2.805, 6.299, 17.094], [3.498, 2.651, 24.221], [4.721, 6.008, 16.815], [10.044, 4.399, 23.857], [7.381, 2.65, 22.758], [8.459, 4.438, 20.172], [11.19, 6.15, 24.28], [9.087, 7.611, 20.254], [2.486, 9.603, 20.572], [6.264, 4.399, 22.466], [3.539, 0.898, 22.266], [10.012, 3.014, 20.366], [2.129, 6.151, 22.754], [3.498, 9.654, 24.226], [4.792, 4.398, 23.854], [8.749, 2.653, 24.236], [8.792, 4.396, 22.273], [5.396, 8.152, 18.445], [3.86, 4.479, 20.208], [8.892, 8.078, 16.584], [8.791, 0.906, 22.273], [2.29, 2.929, 20.609], [8.791, 7.9, 22.272], [5.939, 9.65, 24.277], [4.792, 0.899, 23.852], [10.742, 0.517, 19.296], [7.378, 6.149, 22.756], [7.103, 4.496, 18.624], [4.793, 7.899, 23.855], [8.748, 9.654, 24.226], [10.759, 8.417, 19.826], [3.542, 4.402, 22.267], [10.471, 4.052, 18.065], [10.043, 7.9, 23.856], [11.192, 2.649, 24.277], [11.512, 0.9, 22.462], [8.025, 9.707, 20.401], [10.019, 5.768, 20.108], [5.939, 2.648, 24.28], [2.673, 4.727, 18.567], [8.212, 1.413, 18.456], [3.871, 0.734, 19.95], [8.749, 6.151, 24.228], [2.604, 7.852, 18.466], [10.678, 9.208, 17.155], [3.541, 7.9, 22.271], [2.129, 9.65, 22.752], [10.044, 0.9, 23.856], [8.379, 1.375, 15.13], [7.045, 3.753, 13.984], [4.79, 2.751, 19.754], [6.679, 2.228, 14.812], [5.573, 7.642, 14.984], [9.037, 0.277, 13.236], [9.882, 1.718, 16.768], [4.902, 6.129, 19.839], [8.912, 5.815, 13.174], [7.24, 4.861, 12.057], [1.275, 9.519, 18.665], [7.201, 6.831, 16.313], [7.611, 9.602, 16.968], [8.004, 7.647, 18.584], [4.657, 2.302, 14.593], [2.811, 0.208, 14.744], [2.606, 7.592, 15.528], [1.669, 9.229, 13.646], [10.645, 4.265, 13.526]]}, "run_times": ["melt and quench of 2 cells with the learned potential PET-MAD, 64 runs (163 atoms): 2,686 to 6,185 s each on 4 vCPUs (AMD EPYC).", "r²SCAN relaxation, 128 runs (163 atoms): 104 to 767 s each on 16 vCPUs (AMD EPYC, Intel Xeon).", "HSE06 single point, 4 runs (163 atoms): 394 to 766 s each on 16 vCPUs (AMD EPYC, Intel Xeon)."]}